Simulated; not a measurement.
{"formula": "KSeO2Cl", "space_group": "P2_1/m", "property": "electric field gradients and quadrupole couplings", "method": {"name": "r²SCAN", "program": "dft", "known_error": "In our tests on 74 crystals, 83 quadrupole couplings of various elements lay typically 10% from the measured ones, and within 25% four times in five, though small ones can be far off."}, "notes": ["The gradients are for atoms at rest. Vzz is the tensor's principal value of largest size. A coupling is the size of eQVzz/h, for the isotope's tabulated quadrupole moment Q (Stone, IAEA, INDC(NDS)-0833, 2021).", "The remaining notes are on the crystal's structure and ground state.", "The gap in r²SCAN is typically 20 to 30% too narrow, by our tests."], "caution": "Some of these results are doubtful; see the notes after them.", "values": {"sites": {"K": {"Vzz_1e21_V_per_m2": -0.41, "asymmetry": 0.1, "isotope": "39K", "quadrupole_coupling_size_MHz": 0.604, "highest_NQR_line_MHz": 0.303}, "Se": {"Vzz_1e21_V_per_m2": -34.1, "asymmetry": 0.7}, "Cl": {"Vzz_1e21_V_per_m2": 14.0, "asymmetry": 0.07, "Vzz_axis": "towards a neighbouring Se", "isotope": "35Cl", "quadrupole_coupling_size_MHz": 27.7, "highest_NQR_line_MHz": 13.9}, "O": {"Vzz_1e21_V_per_m2": 11.6, "asymmetry": 0.81, "isotope": "17O", "quadrupole_coupling_size_MHz": 7.21, "highest_NQR_line_MHz": 1.97}}}, "structure": {"cell": {"a": 5.213, "b": 5.761, "c": 7.568, "beta": 99.89}, "sites": [["K", "2e", 0.1915, 0.25, 0.328], ["Se", "2e", 0.3117, 0.25, 0.7967], ["Cl", "2e", 0.8057, 0.25, 0.8932], ["O", "4f", 0.2805, 0.0216, 0.6661]], "relaxed_in": "r²SCAN", "starting_structure": "a calculated one from the Open Quantum Materials Database"}, "ground_state": {"method": "r²SCAN", "program": "dft", "energy_above_hull_meV_per_atom": 31, "magnetic_order": "none"}, "notes_on_the_results": {"notes": ["By Löwdin's projections, Cl's p orbital along the axis of Vzz holds 1.64 electrons, and the two across it 1.94 each on average. These counts move charge from anions to cations, so they compare only between sites with like neighbours, and to about 0.03 electron. In our tests such counts followed large changes of a gradient, but not always those of about 10%.", "Where the asymmetry is near 1, Vzz's sign and axis say little."]}, "run_times": {"this_property": ["r²SCAN single point with electric field gradients (10 atoms, 168 k-points): 25 s on 4 vCPUs (Intel Xeon).", "r²SCAN single point (10 atoms, 168 k-points): 27 s on 4 vCPUs (Intel Xeon).", "Together these used 3.5 vCPU-minutes."]}}